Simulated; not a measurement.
{"formula": "PtAu15", "space_group": "P-6m2", "property": "Bader charges", "method": {"name": "r²SCAN, with Bader's analysis of the density", "program": "our DFT code", "known_error": "In our tests on over 100 crystals, our DFT code's and VASP's mean charges of an element differed by 0.01 e in the median, and by about 0.3 e at most, in perchlorates, where our DFT code's match a calculation with all the electrons."}, "notes": ["A Bader charge is not an oxidation state: in a salt it's usually smaller, and in an alloy it also counts how the atoms share the space.", "Our own script averages the atoms' charges, and gives any maximum of the density on a bond between two like atoms of a non-metal or metalloid to those atoms.", "Electrons between the atoms, as in an electride, count as an atom's unless the density has a maximum there.", "The values leave out spin–orbit coupling."], "values": {"mean_charges_e": {"Pt": -0.13, "Au": 0.01}, "mean_basin_volumes_Å3": {"Pt": 17.6, "Au": 17.4}}, "structure": {"cell": {"a": 5.757, "c": 9.709}, "sites": [["Pt", "1a", 0, 0, 0], ["Au", "1b", 0, 0, 0.5], ["Au", "2h", "1/3", "2/3", 0.2516], ["Au", "3j", 0.4994, 0.5006, 0], ["Au", "3k", 0.5008, 0.4992, 0.5], ["Au", "6n", 0.8342, 0.1658, 0.2473]], "relaxed_in": "r²SCAN", "starting_structure": "a calculated one from the Alexandria database"}, "ground_state": {"method": "r²SCAN", "program": "our DFT code", "energy_above_hull_meV_per_atom": 12, "magnetic_order": "none"}, "run_times": {"this_property": ["Our DFT code, r²SCAN single point with Bader charges (16 atoms, 1,008 k-points): 21 s on 16 vCPUs (AMD EPYC)."]}}